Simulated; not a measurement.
{"formula": "RbYGeS4", "space_group": "P2_1/m", "property": "electric field gradients and quadrupole couplings", "method": {"name": "r²SCAN+rVV10", "program": "dft", "known_error": "In our tests on 74 crystals, 83 quadrupole couplings of various elements lay typically 10% from the measured ones, and within 25% four times in five, though small ones can be far off."}, "notes": ["The gradients are for atoms at rest. Vzz is the tensor's principal value of largest size. A coupling is the size of eQVzz/h, for the isotope's tabulated quadrupole moment Q (Stone, IAEA, INDC(NDS)-0833, 2021). A site's number counts its element's sites in the structure's order.", "The remaining notes are on the crystal's structure and ground state.", "The gap in r²SCAN+rVV10 is typically 20 to 30% too narrow, by our tests."], "caution": "Some of these results are doubtful; see the notes after them.", "structure": {"cell": {"a": 6.428, "b": 6.647, "c": 8.896, "beta": 108.49}, "sites": [["Rb", "2e", 0.2437, 0.25, 0.4406], ["Y", "2e", 0.2722, 0.25, 0.9487], ["Ge", "2e", 0.7213, 0.25, 0.829], ["S", "2e", 0.9187, 0.25, 0.67], ["S", "2e", 0.9357, 0.25, 0.0765], ["S", "4f", 0.4896, 0.506, 0.7942]], "relaxed_in": "r²SCAN+rVV10", "starting_structure": "a calculated one from the Alexandria database"}, "values": {"sites": {"Rb": {"Vzz_1e21_V_per_m2": 2.58, "asymmetry": 0.13, "Vzz_axis": "at 60° to its shortest bond (to S)", "isotope": "87Rb", "quadrupole_coupling_size_MHz": 8.33, "highest_NQR_line_MHz": 4.18}, "Y": {"Vzz_1e21_V_per_m2": 6.49, "asymmetry": 0.97}, "Ge": {"Vzz_1e21_V_per_m2": -2.55, "asymmetry": 0.8, "isotope": "73Ge", "quadrupole_coupling_size_MHz": 12.1, "highest_NQR_line_MHz": 1.91}, "S1": {"Vzz_1e21_V_per_m2": 14.7, "asymmetry": 0.26, "isotope": "33S", "quadrupole_coupling_size_MHz": 24.7, "highest_NQR_line_MHz": 12.5}, "S2": {"Vzz_1e21_V_per_m2": 12.3, "asymmetry": 0.04, "isotope": "33S", "quadrupole_coupling_size_MHz": 20.7, "highest_NQR_line_MHz": 10.3}, "S3": {"Vzz_1e21_V_per_m2": 12.2, "asymmetry": 0.02, "isotope": "33S", "quadrupole_coupling_size_MHz": 20.4, "highest_NQR_line_MHz": 10.2}}}, "ground_state": {"method": "r²SCAN+rVV10", "program": "dft", "energy_above_hull_meV_per_atom": 0, "magnetic_order": "none"}, "notes_on_the_results": {"notes": ["Where the asymmetry is near 1, Vzz's sign and axis say little."]}, "run_times": {"this_property": ["r²SCAN+rVV10 single point with electric field gradients (14 atoms, 120 k-points): 7 s on 16 vCPUs (AMD EPYC)."]}}